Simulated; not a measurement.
{"material": "amorphous AlYO₃ on Si", "family": "amorphous insulators on silicon, germanium and other cubic channels", "design": {"channel": "Si", "host": "Y", "guest": "Al", "share": 0.5, "nitrogen": 0}, "what": "one periodic stack of amorphous AlYO₃ and Si(001), with two interfaces", "formula": "Al24Y24O88Si88", "method": "A stack is periodic, with two abrupt interfaces on Si(001), and has no native oxide, interlayer, hydrogen or fixed charge. The insulator has just enough extra anions to take the electrons of the faces' cut bonds. The insulator was melted and quenched between the faces by the learned potential PET-MAD, with every mass set to 25 u, under restraints that keep the channel whole, its back bonds free of anions, the anions apart and the film unpolarised. Then r²SCAN relaxed it for up to about eight steps at one k-point, with the channel's inner planes held, and lined up the two sides by the potentials at their atoms. The insulator's edges are medians over 6 cells of the glass alone, which PET-MAD quenched and r²SCAN relaxed. They are from PBE0 with 1/ε∞ of exact exchange, in one snapshot of PET-MAD's zero-point and 300 K vibrations. The channel's edges are HSE06's at r²SCAN's lattice, with the valence edge raised as spin–orbit coupling raises r²SCAN's. The code is our DFT code, but for the channel's lattice and spin–orbit shift and the glass's ε∞, which are VASP's.", "check_against_measurements": {"summary": "This method failed its check, against internal photoemission from one group on 12 channels and photoemission from seven groups on silicon. Between channels, a change in the insulator's conduction edge over the channel's valence edge was 0.68 eV off (root mean square), where 0.5 was allowed and predicting no change gives 0.70. A change of insulator was 0.69 eV off for electrons, against 0.64, and 0.87 for holes, against 0.92. Without silica, both were about twice as far off as predicting no change. Against internal photoemission, the conduction edges of insulators other than silica lay 0.5 eV too low on silicon, on average, and 0.5 eV too high on germanium. Barriers for holes were 0.7 eV too high on average, and Al₂O₃'s and HfO₂'s on silicon 0.9 to 2.3 eV too high. Nine of the alloy channels weren't compared, SiGe among them. The channel's gap, which the barrier for electrons subtracts, is unchecked, as are the density, the permittivity and the bonds.", "properties": {}}, "caveats": ["The potential feels no long-range field, and it sets where the ions near the interface end up, and so the interface's dipole. Melting eight pairs again in r²SCAN moved their mean barriers by up to 0.7 eV, and the standard errors leave that out.", "A stack has a gap if r²SCAN gives it over 0.3 eV at its one k-point. The others are averaged in, and the mean is unsound if they are the majority.", "By our own rule, a cell is partly crystallised if its cations' strongest Bragg peak is over half a perfect crystal's. Glassy ones have 0.15 to 0.4 of it, and some lie between.", "The hybrid's gaps of these glasses can miss those of real films by about 2 eV either way. Silica's is 9.9 eV against a measured 8.9 (Afanas'ev and Stesmans, 2000)."], "against_photoemission": "This very pair wasn't compared. In the check's Al₂O₃ on Si, the insulator's conduction edge over the channel's valence edge is 1.37 eV below the median of 4 series of measurements (whose values span 0.6 eV), and the barrier for holes is 1.87 eV above the median of 6 series of measurements (whose values span 1.0 eV). In the check's Al₂Hf₂O₇ on Si, the insulator's conduction edge over the channel's valence edge is 0.76 eV below one group's measured value, and the barrier for holes is 1.77 eV above one group's measured value. In the check's AlLaO₃ on Si, the insulator's conduction edge over the channel's valence edge is within 0.1 eV of one group's measured value, and the barrier for holes is 0.36 eV above what follows from that group's gap of the insulator. In the check's Y₂O₃ on Si, the insulator's conduction edge over the channel's valence edge is 0.13 eV below the median of 2 series of measurements (whose values span 0.4 eV), and the barrier for holes is 0.14 eV below the median of 2 series of measurements (whose values span 0.8 eV). This design may miss by another amount.", "this_stack": {"electron_barrier_ev": 1.551, "hole_barrier_ev": 3.749, "r2scan_gap_at_one_k_point_ev": 1.285}, "mean_of_all_stacks": {"electron_barrier_ev": 1.687, "hole_barrier_ev": 3.614, "percent_with_a_gap": 100.0}, "partly_crystallised": false, "strongest_bragg_peak_of_the_cations": 0.23, "mean_atom_of_the_channel_faces": {"bonds_to_insulator_anions": 2.0, "bonds_to_insulator_cations": 0.0, "bonds_along_the_face": 0.0, "share_with_under_four_bonds": 0.0}, "largest_force_left_ev_angstrom": 0.091, "quench_ps": 13.8, "structure_from_learned_potential": {"lattice_angstrom": [[10.88, 0.0, 0.0], [0.0, 10.88, 0.0], [0.0, 0.0, 31.697]], "sites_fractional": [["Si", 0.9795, 0.9802, 0.4334], ["Si", 0.2725, 0.2711, 0.424], ["Si", 0.019, 0.5296, 0.4286], ["Si", 0.2386, 0.7322, 0.429], ["Si", 0.5174, 0.0362, 0.4329], ["Si", 0.724, 0.2432, 0.4264], ["Si", 0.4787, 0.4941, 0.4267], ["Si", 0.7739, 0.767, 0.4265], ["Si", 0.1211, 0.3789, 0.387], ["Si", 0.3799, 0.1274, 0.3843], ["Si", 0.1277, 0.8806, 0.3896], ["Si", 0.3728, 0.63, 0.3832], ["Si", 0.6193, 0.381, 0.3841], ["Si", 0.8715, 0.1241, 0.3895], ["Si", 0.6236, 0.8829, 0.3897], ["Si", 0.8783, 0.6281, 0.3839], ["Si", 0.9979, 0.2485, 0.3452], ["Si", 0.2505, 0.0003, 0.3442], ["Si", 0.0052, 0.7557, 0.3434], ["Si", 0.2481, 0.4995, 0.3424], ["Si", 0.5009, 0.2527, 0.3413], ["Si", 0.7503, 0.0013, 0.3443], ["Si", 0.5035, 0.7555, 0.344], ["Si", 0.7511, 0.5016, 0.343], ["Si", 0.125, 0.125, 0.3003], ["Si", 0.375, 0.375, 0.3003], ["Si", 0.125, 0.625, 0.3003], ["Si", 0.375, 0.875, 0.3003], ["Si", 0.625, 0.125, 0.3003], ["Si", 0.875, 0.375, 0.3003], ["Si", 0.625, 0.625, 0.3003], ["Si", 0.875, 0.875, 0.3003], ["Si", 0.0, 0.0, 0.2574], ["Si", 0.25, 0.25, 0.2574], ["Si", 0.0, 0.5, 0.2574], ["Si", 0.25, 0.75, 0.2574], ["Si", 0.5, 0.0, 0.2574], ["Si", 0.75, 0.25, 0.2574], ["Si", 0.5, 0.5, 0.2574], ["Si", 0.75, 0.75, 0.2574], ["Si", 0.125, 0.375, 0.2145], ["Si", 0.375, 0.125, 0.2145], ["Si", 0.125, 0.875, 0.2145], ["Si", 0.375, 0.625, 0.2145], ["Si", 0.625, 0.375, 0.2145], ["Si", 0.875, 0.125, 0.2145], ["Si", 0.625, 0.875, 0.2145], ["Si", 0.875, 0.625, 0.2145], ["Si", 0.0, 0.25, 0.1716], ["Si", 0.25, 0.0, 0.1716], ["Si", 0.0, 0.75, 0.1716], ["Si", 0.25, 0.5, 0.1716], ["Si", 0.5, 0.25, 0.1716], ["Si", 0.75, 0.0, 0.1716], ["Si", 0.5, 0.75, 0.1716], ["Si", 0.75, 0.5, 0.1716], ["Si", 0.125, 0.125, 0.1287], ["Si", 0.375, 0.375, 0.1287], ["Si", 0.125, 0.625, 0.1287], ["Si", 0.375, 0.875, 0.1287], ["Si", 0.625, 0.125, 0.1287], ["Si", 0.875, 0.375, 0.1287], ["Si", 0.625, 0.625, 0.1287], ["Si", 0.875, 0.875, 0.1287], ["Si", 0.9944, 0.0037, 0.0837], ["Si", 0.2498, 0.2534, 0.0855], ["Si", 0.9989, 0.4979, 0.0836], ["Si", 0.2509, 0.7555, 0.0859], ["Si", 0.5001, 0.9977, 0.085], ["Si", 0.7495, 0.2528, 0.0823], ["Si", 0.4991, 0.4997, 0.0835], ["Si", 0.7556, 0.7468, 0.0846], ["Si", 0.1311, 0.3779, 0.0397], ["Si", 0.3722, 0.1259, 0.0432], ["Si", 0.1231, 0.8771, 0.0426], ["Si", 0.3822, 0.6398, 0.0422], ["Si", 0.6219, 0.376, 0.0369], ["Si", 0.878, 0.1331, 0.036], ["Si", 0.6326, 0.8749, 0.0423], ["Si", 0.8736, 0.6191, 0.0383], ["Si", 0.034, 0.2362, 0.9927], ["Si", 0.2307, 0.02, 0.0001], ["Si", 0.0198, 0.7343, 0.999], ["Si", 0.2346, 0.5384, 0.002], ["Si", 0.5062, 0.228, 0.9964], ["Si", 0.7258, 0.0208, 0.9966], ["Si", 0.5333, 0.7361, 0.9958], ["Si", 0.7287, 0.5164, 0.9911], ["O", 0.3535, 0.0653, 0.6223], ["O", 0.4213, 0.1231, 0.8002], ["O", 0.6571, 0.0668, 0.5998], ["Al", 0.3644, 0.5032, 0.7932], ["Y", 0.627, 0.0875, 0.5331], ["O", 0.2985, 0.9637, 0.958], ["O", 0.7847, 0.03, 0.8066], ["O", 0.6703, 0.8937, 0.5239], ["O", 0.1797, 0.9917, 0.7965], ["O", 0.7533, 0.2826, 0.8416], ["Y", 0.9145, 0.9269, 0.9109], ["Al", 0.9558, 0.0817, 0.5289], ["O", 0.8813, 0.8657, 0.446], ["O", 0.2459, 0.2218, 0.4709], ["Y", 0.5989, 0.667, 0.6005], ["Y", 0.7985, 0.9288, 0.6126], ["Y", 0.3073, 0.0335, 0.7441], ["O", 0.864, 0.1734, 0.7366], ["Y", 0.4644, 0.3523, 0.7182], ["O", 0.3073, 0.7703, 0.4728], ["O", 0.9005, 0.6401, 0.7595], ["O", 0.8197, 0.1685, 0.5256], ["O", 0.6698, 0.8135, 0.7907], ["O", 0.7773, 0.3345, 0.4609], ["Y", 0.9968, 0.6571, 0.6166], ["Y", 0.5373, 0.1204, 0.6551], ["Al", 0.059, 0.5215, 0.5206], ["O", 0.267, 0.2483, 0.8566], ["O", 0.8142, 0.8224, 0.8629], ["O", 0.0305, 0.6733, 0.5385], ["Y", 0.3471, 0.3679, 0.906], ["Y", 0.3693, 0.3803, 0.5097], ["Y", 0.795, 0.3632, 0.5257], ["O", 0.2177, 0.5052, 0.5145], ["Y", 0.2531, 0.8967, 0.6297], ["Al", 0.8975, 0.5083, 0.7247], ["O", 0.3156, 0.3485, 0.7693], ["Y", 0.52, 0.9854, 0.929], ["O", 0.2179, 0.3307, 0.6015], ["O", 0.6002, 0.9764, 0.7027], ["O", 0.7418, 0.9721, 0.9479], ["Al", 0.4283, 0.6245, 0.6913], ["O", 0.0192, 0.3858, 0.7273], ["O", 0.6247, 0.1387, 0.4475], ["Y", 0.8557, 0.7846, 0.5222], ["O", 0.1276, 0.6345, 0.9853], ["O", 0.554, 0.5443, 0.6671], ["Y", 0.8558, 0.6464, 0.8284], ["O", 0.1256, 0.635, 0.4376], ["O", 0.0006, 0.2961, 0.948], ["O", 0.4135, 0.4807, 0.5761], ["O", 0.5238, 0.7322, 0.7254], ["O", 0.8275, 0.4137, 0.7687], ["O", 0.4961, 0.8071, 0.9527], ["O", 0.4112, 0.7712, 0.6581], ["Al", 0.521, 0.7589, 0.7802], ["O", 0.0148, 0.6135, 0.6906], ["O", 0.0299, 0.0284, 0.4794], ["O", 0.1919, 0.6125, 0.6013], ["Al", 0.7108, 0.9076, 0.8333], ["Al", 0.3348, 0.2097, 0.5988], ["O", 0.4648, 0.284, 0.6197], ["Y", 0.1222, 0.1122, 0.8484], ["O", 0.9123, 0.9482, 0.5546], ["Al", 0.2499, 0.9085, 0.9085], ["O", 0.1715, 0.9869, 0.6888], ["O", 0.6833, 0.5235, 0.8362], ["O", 0.5906, 0.3146, 0.5359], ["Al", 0.008, 0.7304, 0.7317], ["O", 0.7738, 0.4583, 0.9471], ["Al", 0.8477, 0.1558, 0.8334], ["O", 0.1309, 0.1221, 0.9818], ["O", 0.658, 0.8076, 0.6433], ["O", 0.3576, 0.9961, 0.8788], ["O", 0.4049, 0.1676, 0.7061], ["O", 0.7221, 0.7049, 0.4697], ["O", 0.584, 0.969, 0.8597], ["O", 0.4605, 0.5581, 0.8999], ["Al", 0.531, 0.5422, 0.8521], ["O", 0.9713, 0.8006, 0.9574], ["O", 0.4489, 0.2492, 0.9495], ["Y", 0.205, 0.7938, 0.8134], ["Al", 0.1078, 0.5479, 0.8477], ["Y", 0.7828, 0.9907, 0.738], ["Al", 0.5535, 0.8327, 0.6836], ["Y", 0.8608, 0.2473, 0.6728], ["O", 0.9677, 0.4956, 0.4753], ["O", 0.3095, 0.5112, 0.6681], ["O", 0.9905, 0.4127, 0.5543], ["O", 0.2781, 0.7598, 0.8916], ["O", 0.4696, 0.7222, 0.5509], ["O", 0.673, 0.4615, 0.6003], ["Y", 0.18, 0.5208, 0.7284], ["Al", 0.0164, 0.9485, 0.6798], ["O", 0.1081, 0.9503, 0.8884], ["O", 0.0881, 0.1594, 0.5478], ["O", 0.4626, 0.6344, 0.8116], ["O", 0.8204, 0.4679, 0.6777], ["O", 0.6524, 0.289, 0.6726], ["Y", 0.8738, 0.3558, 0.9008], ["Al", 0.6757, 0.4445, 0.6572], ["O", 0.4968, 0.5452, 0.4741], ["O", 0.4606, 0.9906, 0.4782], ["O", 0.8056, 0.7129, 0.5848], ["O", 0.5773, 0.3603, 0.7703], ["Al", 0.4434, 0.9937, 0.8322], ["Al", 0.2852, 0.4834, 0.6138], ["Y", 0.5319, 0.7785, 0.4912], ["O", 0.2391, 0.8954, 0.5595], ["O", 0.6277, 0.6256, 0.982], ["Al", 0.7005, 0.3883, 0.803], ["O", 0.3832, 0.5484, 0.739], ["O", 0.9632, 0.2531, 0.6197], ["O", 0.4372, 0.4083, 0.8374], ["Al", 0.0658, 0.2895, 0.5818], ["O", 0.4106, 0.878, 0.7921], ["O", 0.3614, 0.1913, 0.5444], ["Al", 0.3143, 0.6192, 0.9131], ["Y", 0.2622, 0.7013, 0.5409], ["Y", 0.2437, 0.0545, 0.5148], ["O", 0.8781, 0.0319, 0.6668], ["O", 0.3783, 0.3787, 0.436], ["Al", 0.371, 0.2696, 0.8142], ["O", 0.3088, 0.512, 0.9582], ["O", 0.9458, 0.8749, 0.7236], ["O", 0.6027, 0.111, 0.9843], ["O", 0.0492, 0.6988, 0.8377], ["O", 0.9612, 0.4807, 0.8559], ["Al", 0.9378, 0.2923, 0.7643], ["O", 0.161, 0.729, 0.7475], ["O", 0.2139, 0.5151, 0.8866], ["Al", 0.541, 0.3788, 0.584], ["O", 0.2084, 0.5453, 0.8019], ["O", 0.9185, 0.1217, 0.8811], ["O", 0.9855, 0.2162, 0.809], ["O", 0.0331, 0.8441, 0.6361]]}, "structure_after_r2scan": {"lattice_angstrom": [[10.88, 0.0, 0.0], [0.0, 10.88, 0.0], [0.0, 0.0, 31.697]], "sites_fractional": [["Si", 0.9778, 0.9744, 0.4343], ["Si", 0.2726, 0.2657, 0.4257], ["Si", 0.0223, 0.5299, 0.4285], ["Si", 0.239, 0.7305, 0.43], ["Si", 0.5206, 0.0287, 0.4338], ["Si", 0.7242, 0.2391, 0.4299], ["Si", 0.4773, 0.4892, 0.4291], ["Si", 0.7713, 0.7657, 0.427], ["Si", 0.1233, 0.3768, 0.388], ["Si", 0.3809, 0.1239, 0.3858], ["Si", 0.1275, 0.8784, 0.3903], ["Si", 0.3734, 0.6261, 0.3849], ["Si", 0.6212, 0.3785, 0.3869], ["Si", 0.8721, 0.1232, 0.3914], ["Si", 0.624, 0.8808, 0.3894], ["Si", 0.8779, 0.627, 0.3848], ["Si", 0.9979, 0.2479, 0.3456], ["Si", 0.2503, 0.9995, 0.3444], ["Si", 0.0043, 0.7545, 0.3435], ["Si", 0.2484, 0.4983, 0.3428], ["Si", 0.5016, 0.2525, 0.3425], ["Si", 0.7513, 0.002, 0.3445], ["Si", 0.5017, 0.7529, 0.3443], ["Si", 0.7499, 0.4996, 0.3436], ["Si", 0.125, 0.125, 0.3003], ["Si", 0.375, 0.375, 0.3003], ["Si", 0.125, 0.625, 0.3003], ["Si", 0.375, 0.875, 0.3003], ["Si", 0.625, 0.125, 0.3003], ["Si", 0.875, 0.375, 0.3003], ["Si", 0.625, 0.625, 0.3003], ["Si", 0.875, 0.875, 0.3003], ["Si", 0.0, 0.0, 0.2574], ["Si", 0.25, 0.25, 0.2574], ["Si", 0.0, 0.5, 0.2574], ["Si", 0.25, 0.75, 0.2574], ["Si", 0.5, 0.0, 0.2574], ["Si", 0.75, 0.25, 0.2574], ["Si", 0.5, 0.5, 0.2574], ["Si", 0.75, 0.75, 0.2574], ["Si", 0.125, 0.375, 0.2145], ["Si", 0.375, 0.125, 0.2145], ["Si", 0.125, 0.875, 0.2145], ["Si", 0.375, 0.625, 0.2145], ["Si", 0.625, 0.375, 0.2145], ["Si", 0.875, 0.125, 0.2145], ["Si", 0.625, 0.875, 0.2145], ["Si", 0.875, 0.625, 0.2145], ["Si", 0.0, 0.25, 0.1716], ["Si", 0.25, 0.0, 0.1716], ["Si", 0.0, 0.75, 0.1716], ["Si", 0.25, 0.5, 0.1716], ["Si", 0.5, 0.25, 0.1716], ["Si", 0.75, 0.0, 0.1716], ["Si", 0.5, 0.75, 0.1716], ["Si", 0.75, 0.5, 0.1716], ["Si", 0.125, 0.125, 0.1287], ["Si", 0.375, 0.375, 0.1287], ["Si", 0.125, 0.625, 0.1287], ["Si", 0.375, 0.875, 0.1287], ["Si", 0.625, 0.125, 0.1287], ["Si", 0.875, 0.375, 0.1287], ["Si", 0.625, 0.625, 0.1287], ["Si", 0.875, 0.875, 0.1287], ["Si", 0.9949, 0.0023, 0.0847], ["Si", 0.2494, 0.2519, 0.086], ["Si", 0.9992, 0.496, 0.0846], ["Si", 0.2523, 0.7534, 0.0866], ["Si", 0.5008, 0.9963, 0.086], ["Si", 0.7491, 0.2509, 0.0829], ["Si", 0.4999, 0.4978, 0.0844], ["Si", 0.7559, 0.7447, 0.0855], ["Si", 0.127, 0.3733, 0.0407], ["Si", 0.3702, 0.1205, 0.0448], ["Si", 0.1221, 0.8738, 0.0446], ["Si", 0.3807, 0.6344, 0.0433], ["Si", 0.6189, 0.3708, 0.0381], ["Si", 0.8751, 0.1273, 0.0374], ["Si", 0.63, 0.8704, 0.0441], ["Si", 0.8713, 0.6138, 0.0402], ["Si", 0.0284, 0.229, 0.995], ["Si", 0.2291, 0.0146, 0.0022], ["Si", 0.0171, 0.7298, 0.003], ["Si", 0.2314, 0.5327, 0.0044], ["Si", 0.5031, 0.2212, 0.9985], ["Si", 0.722, 0.0144, 0.9987], ["Si", 0.5315, 0.7306, 0.9984], ["Si", 0.7269, 0.5099, 0.9938], ["O", 0.3356, 0.0458, 0.6251], ["O", 0.4058, 0.1019, 0.8026], ["O", 0.647, 0.0619, 0.6028], ["Al", 0.3584, 0.4813, 0.7946], ["Y", 0.6144, 0.0721, 0.5339], ["O", 0.2944, 0.9552, 0.9603], ["O", 0.7752, 0.0083, 0.8059], ["O", 0.6661, 0.8743, 0.5355], ["O", 0.1706, 0.9639, 0.799], ["O", 0.7417, 0.26, 0.8428], ["Y", 0.9066, 0.9111, 0.9128], ["Al", 0.9514, 0.0589, 0.5312], ["O", 0.8782, 0.8619, 0.4483], ["O", 0.2464, 0.2129, 0.4728], ["Y", 0.5934, 0.6386, 0.5992], ["Y", 0.7727, 0.9056, 0.6072], ["Y", 0.2904, 0.0047, 0.7448], ["O", 0.858, 0.1517, 0.7316], ["Y", 0.4521, 0.3276, 0.7203], ["O", 0.306, 0.7687, 0.4746], ["O", 0.8928, 0.6152, 0.7603], ["O", 0.8125, 0.1423, 0.5308], ["O", 0.6651, 0.7816, 0.7947], ["O", 0.7715, 0.321, 0.4684], ["Y", 0.9929, 0.6336, 0.6157], ["Y", 0.5159, 0.0959, 0.657], ["Al", 0.0549, 0.5033, 0.5198], ["O", 0.2519, 0.2285, 0.8593], ["O", 0.8089, 0.8052, 0.8647], ["O", 0.0273, 0.6528, 0.5404], ["Y", 0.3347, 0.3508, 0.9078], ["Y", 0.3657, 0.3619, 0.5117], ["Y", 0.7878, 0.3369, 0.5332], ["O", 0.2143, 0.4868, 0.5169], ["Y", 0.2412, 0.8711, 0.6304], ["Al", 0.8913, 0.4817, 0.7257], ["O", 0.3045, 0.3297, 0.7721], ["Y", 0.517, 0.9756, 0.9298], ["O", 0.2069, 0.3148, 0.603], ["O", 0.5937, 0.953, 0.703], ["O", 0.7366, 0.9649, 0.9501], ["Al", 0.4205, 0.6039, 0.6928], ["O", 0.0193, 0.3704, 0.7322], ["O", 0.6253, 0.1321, 0.4501], ["Y", 0.8552, 0.7613, 0.5225], ["O", 0.126, 0.6317, 0.9889], ["O", 0.5477, 0.5309, 0.6667], ["Y", 0.8449, 0.6296, 0.8289], ["O", 0.1266, 0.6344, 0.4419], ["O", 0.9883, 0.2818, 0.9499], ["O", 0.4114, 0.4604, 0.579], ["O", 0.5232, 0.7083, 0.7268], ["O", 0.8185, 0.3863, 0.7695], ["O", 0.4927, 0.8002, 0.9553], ["O", 0.3949, 0.7559, 0.6639], ["Al", 0.5162, 0.7341, 0.7815], ["O", 0.0039, 0.5893, 0.6904], ["O", 0.028, 0.0182, 0.4813], ["O", 0.1923, 0.5987, 0.6027], ["Al", 0.7044, 0.8867, 0.8342], ["Al", 0.3185, 0.1887, 0.6004], ["O", 0.4466, 0.2621, 0.6227], ["Y", 0.1098, 0.0901, 0.8491], ["O", 0.9142, 0.9216, 0.5558], ["Al", 0.2451, 0.8944, 0.9111], ["O", 0.1568, 0.964, 0.6899], ["O", 0.677, 0.4999, 0.8392], ["O", 0.5802, 0.2896, 0.5393], ["Al", 0.9957, 0.7064, 0.7308], ["O", 0.77, 0.4496, 0.9498], ["Al", 0.8371, 0.1349, 0.8333], ["O", 0.1311, 0.1196, 0.9854], ["O", 0.6392, 0.786, 0.6411], ["O", 0.3546, 0.9765, 0.8809], ["O", 0.393, 0.1411, 0.7103], ["O", 0.7165, 0.7056, 0.4705], ["O", 0.5785, 0.9515, 0.8603], ["O", 0.4507, 0.5398, 0.9011], ["Al", 0.5233, 0.5191, 0.8538], ["O", 0.9627, 0.7952, 0.9622], ["O", 0.4446, 0.2409, 0.9516], ["Y", 0.1986, 0.7652, 0.8137], ["Al", 0.0977, 0.5287, 0.8492], ["Y", 0.7751, 0.9697, 0.7371], ["Al", 0.5447, 0.8091, 0.6844], ["Y", 0.8293, 0.2073, 0.6663], ["O", 0.9671, 0.4895, 0.4739], ["O", 0.3037, 0.4895, 0.6696], ["O", 0.9854, 0.3951, 0.5535], ["O", 0.2682, 0.7442, 0.8942], ["O", 0.46, 0.7033, 0.5527], ["O", 0.6666, 0.4289, 0.6034], ["Y", 0.1724, 0.503, 0.7295], ["Al", 0.0037, 0.9226, 0.678], ["O", 0.1017, 0.9403, 0.8938], ["O", 0.0816, 0.1386, 0.5515], ["O", 0.4568, 0.6107, 0.8131], ["O", 0.8093, 0.4345, 0.6809], ["O", 0.6276, 0.269, 0.6764], ["Y", 0.8612, 0.3408, 0.9024], ["Al", 0.6643, 0.4227, 0.6606], ["O", 0.4949, 0.5419, 0.4767], ["O", 0.4719, 0.9784, 0.4804], ["O", 0.7988, 0.6837, 0.5844], ["O", 0.5644, 0.3494, 0.7726], ["Al", 0.4357, 0.9719, 0.8334], ["Al", 0.2803, 0.4659, 0.6149], ["Y", 0.527, 0.7657, 0.494], ["O", 0.2327, 0.8791, 0.5599], ["O", 0.6283, 0.6218, 0.9855], ["Al", 0.6925, 0.3677, 0.8042], ["O", 0.3753, 0.5291, 0.7406], ["O", 0.9474, 0.247, 0.6191], ["O", 0.4264, 0.3854, 0.8403], ["Al", 0.057, 0.2737, 0.5823], ["O", 0.4059, 0.854, 0.7938], ["O", 0.3523, 0.1709, 0.5468], ["Al", 0.3055, 0.6023, 0.9141], ["Y", 0.2548, 0.6862, 0.5403], ["Y", 0.2357, 0.038, 0.5149], ["O", 0.8651, 0.0012, 0.6629], ["O", 0.3789, 0.3723, 0.4394], ["Al", 0.3561, 0.2482, 0.8167], ["O", 0.3013, 0.5005, 0.9603], ["O", 0.9326, 0.8504, 0.7223], ["O", 0.6003, 0.1055, 0.987], ["O", 0.0393, 0.6798, 0.8394], ["O", 0.9514, 0.4621, 0.8575], ["Al", 0.9295, 0.2669, 0.7622], ["O", 0.1479, 0.7076, 0.7481], ["O", 0.2017, 0.4984, 0.8891], ["Al", 0.5309, 0.3511, 0.5876], ["O", 0.2045, 0.5315, 0.8048], ["O", 0.9083, 0.1009, 0.8809], ["O", 0.9731, 0.188, 0.807], ["O", 0.0325, 0.8158, 0.6366]]}, "definitions": "The barrier for holes is the channel's valence edge less the insulator's, and that for electrons is the insulator's conduction edge less the channel's. By our own rule, the glass's valence edge passes over one filled level for every 20 anions, which in oxides usually puts it 0.2 to 0.7 eV under the highest, and with nitrogen can put it further. Its conduction edge passes over up to as many empty levels that are spread over fewer than ten atoms.", "run_times": ["r²SCAN and HSE06 on the channel's crystal in our DFT code (8 atoms): 26 s on 16 vCPUs (Intel Xeon).", "melt, quench and vibrations of the glass with PET-MAD, 6 runs (110 atoms): 1,494 to 2,301 s each on 4 vCPUs (AMD EPYC).", "r²SCAN relaxation of the glass in our DFT code, 6 runs (110 atoms): 90 to 662 s each on 16 vCPUs (AMD EPYC, Intel Xeon).", "levels of the glass in our DFT code, once with HSE06 and twice with dielectric-dependent PBE0, 6 runs (110 atoms): 173 to 328 s each on 16 vCPUs (AMD EPYC, Intel Xeon).", "melt and quench of the insulator on the channel with PET-MAD, 10 runs (224 atoms): 811 to 1,149 s each on 16 vCPUs (AMD EPYC, Intel Xeon).", "r²SCAN relaxation of the stack in our DFT code, 10 runs (224 atoms): 106 to 423 s each on 16 vCPUs (AMD EPYC, Intel Xeon)."]}